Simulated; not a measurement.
{"formula": "CsV3O8", "space_group": "P2_1/m", "property": "Seebeck coefficient against doping and temperature", "of": {"carriers": "electrons"}, "method": {"name": "Boltzmann equation at a constant relaxation time, on r²SCAN's bands with spin–orbit coupling", "program": "The DFT code and BoltzTraP2 26.3.1", "known_error": "In our only tests with gaps over 1 eV in r²SCAN, on three oxides and TiCoSb, whose gaps reach 2.2 eV, it fell short of all 14 measured coefficients, typically by a third. Our checks add no k-points between the lines that a note describes, so a value can occasionally be off by several times what they show, above all where many bands cross near an edge, as in a supercell."}, "notes": ["Each mass is that of one parabolic band with as many electrons and the same conductivity or Seebeck coefficient.", "While one sign of carrier conducts, the coefficient depends on how the relaxation time changes with energy, and not on its length. The second set of values has scattering in proportion to the density of states, which in doped crystals missed measurements by more, nearly always falling short, and sometimes had the wrong sign.", "The highest power factor is sought among the dopings of 10¹⁷ to 10²¹ per cm³ that give the coefficient the carriers' own sign, and leave the Fermi level within 0.5 eV of the gap.", "Doping only moves the Fermi level in the static crystal's bands, which is crude at 10²¹ per cm³. Phonon drag and polarons are left out, and whether the crystal can be so doped or so heated isn't calculated.", "The remaining notes are on the crystal's structure and ground state.", "In our tests on thirteen oxides of pentavalent V, the gap in r²SCAN was from 13% narrower than the measured one to 30% wider, and more often wider."], "caution": "Some of these results are doubtful; see the notes after them.", "structure": {"cell": {"a": 5.033, "b": 8.519, "c": 8.298, "beta": 96.35}, "sites": [["Cs", "2e", 0.0645, 0.25, 0.4463], ["V", "2e", 0.0816, 0.25, 0.9371], ["V", "4f", 0.4331, 0.5566, 0.1719], ["O", "2e", 0.4288, 0.25, 0.7631], ["O", "2e", 0.8938, 0.25, 0.0784], ["O", "4f", 0.1079, 0.6024, 0.2084], ["O", "4f", 0.3223, 0.0892, 0.9967], ["O", "4f", 0.4454, 0.5562, 0.685]], "relaxed_in": "r²SCAN", "starting_structure": "a calculated one from the Materials Project"}, "values": {"net_doping_per_cm3": [1e+18, 1e+19, 1e+20, 1e+21], "seebeck_coefficient_microvolt_per_K": {"300 K": [-645, -447, -249, -66], "600 K": [-705, -506, -308, -115], "900 K": [-738, -539, -341, -144]}, "seebeck_coefficient_with_scattering_by_density_of_states_microvolt_per_K": {"300 K": [-635, -436, -238, -48], "600 K": [-684, -486, -287, -87], "900 K": [-713, -514, -316, -115]}, "seebeck_coefficient_by_axis_microvolt_per_K": {"best conducting": {"300 K": [-646, -448, -250, -69], "600 K": [-710, -512, -314, -124], "900 K": [-746, -548, -350, -155]}, "second": {"300 K": [-644, -445, -247, -62], "600 K": [-697, -499, -300, -102], "900 K": [-724, -526, -327, -125]}, "third": {"300 K": [null, null, null, null], "600 K": [null, null, null, null], "900 K": [null, null, null, null]}}, "conductivity_over_relaxation_time_1e18_per_ohm_m_s": {"300 K": [0.0091, 0.091, 0.9, 7.7], "600 K": [0.0078, 0.078, 0.77, 6.7], "900 K": [0.0064, 0.064, 0.63, 5.5]}, "conductivity_over_relaxation_time_by_axis_1e18_per_ohm_m_s": {"best conducting": {"300 K": [0.016, 0.16, 1.6, 14], "600 K": [0.014, 0.14, 1.4, 12], "900 K": [0.012, 0.12, 1.2, 10]}, "second": {"300 K": [0.012, 0.12, 1.1, 9.6], "600 K": [0.0096, 0.096, 0.95, 7.9], "900 K": [0.0075, 0.075, 0.74, 6.1]}, "third": {"300 K": [null, null, null, null], "600 K": [null, null, null, null], "900 K": [null, null, null, null]}}, "fermi_level_above_the_conduction_band_bottom_eV": {"300 K": [-0.14, -0.08, -0.02, 0.09], "600 K": [-0.33, -0.21, -0.08, 0.07], "900 K": [-0.53, -0.35, -0.17, 0.04]}, "conductivity_mass_in_electron_masses": {"300 K": [3.1, 3.1, 3.1, 3.6], "600 K": [3.6, 3.6, 3.7, 4.2], "900 K": [4.4, 4.4, 4.5, 5.2]}, "seebeck_mass_in_electron_masses": {"300 K": [3.2, 3.2, 3.1, 2.3], "600 K": [2.6, 2.6, 2.5, 2.1], "900 K": [2.2, 2.2, 2.2, 1.9]}, "highest_power_factor_over_relaxation_time_1e10_W_per_m_K2_s": {"300 K": 6.5, "600 K": 11, "900 K": 12}, "doping_at_that_power_factor_per_cm3": {"300 K": 2e+20, "600 K": 4e+20, "900 K": 6e+20}, "seebeck_coefficient_at_that_power_factor_microvolt_per_K": {"300 K": -174, "600 K": -181, "900 K": -189}, "gap_of_these_bands_eV": 2.3}, "ground_state": {"method": "r²SCAN", "program": "dft", "energy_above_hull_meV_per_atom": 0, "magnetic_order": "none"}, "notes_on_the_results": {"notes": ["The bands have a gap of 2.30 eV, against a gap of 2.30 eV without spin–orbit coupling.", "Within 0.3 eV of their bottom, the conduction bands have minima at the zone-boundary point k = (0.5, 0, 0) (one valley). Here k is in the reciprocal axes of the conventional cell. Valleys with a barrier of under 15 meV between them count as one. Where two bands cross, the interpolation can make the crossing look like a valley.", "The sums count the calculated bands' states within 1.2 eV of the band edges, with BoltzTraP2's limit on the Fermi function's argument (fd._FD_XMAX) set to 60. For the second set, our script finds the mean squared velocity at each energy in bins of 0.005 meV, on up to eight randomly shifted k-meshes.", "BoltzTraP2 interpolated the bands from 343 k-points that symmetry leaves distinct, and misses further points near the edges by about 1 meV. The crystal's lattice planes lie up to 8.5 Å apart, so each k-point near a band edge was put on a line of 12 across the zone, at right angles to those planes. As a check, the sums were repeated with lines of half as many, and with a Fourier series that is smoother from one line to the next, each time with other random shifts. That changes the given tables of Seebeck coefficients and conductivities by 5% or less, with a coefficient's size taken as at least 86 μV/K and at most 500. Any that it changes by over 5%, or doesn't give, is null, as is an axis's coefficient wherever its conductivity is. So is any mass or power factor that rests on one, or itself changes by over 10%, or whose best doping isn't settled.", "The values without an axis are for grains of all orientations side by side. In so low a symmetry the axes are the conductivity's principal ones, which are found anew at each doping and temperature. It can conduct under 5% as well along the third as it does at best, so the coefficient there is of little use.", "The remaining notes are on the crystal's structure and ground state.", "Learned potentials relaxed some other structures of this formula and put them higher, and DFT didn't calculate them, so one may still be lower."]}, "run_times": {"this_property": ["r²SCAN+SOC single point with band energies, 2 runs (24 atoms, 36 k-points): 37 s (bands at 42 k-points) and 50 s (bands at 110 k-points) on 16 vCPUs.", "r²SCAN+SOC single point with band energies, 2 runs (24 atoms, 36 k-points): 2.1 min (bands at 119 k-points) and 2.3 min (bands at 118 k-points) on 16 vCPUs (Intel Xeon).", "BoltzTraP2, band interpolation and Boltzmann transport, 3 runs (24 atoms, 18 bands): from 16 s (343 irreducible k-points) to 20 s (179 irreducible k-points) on 4 vCPUs (AMD EPYC), summing to 54 s.", "BoltzTraP2, band interpolation and search for valleys (24 atoms, 18 bands, 112 irreducible k-points): 3 s on 4 vCPUs (AMD EPYC).", "Together these used 97 vCPU-minutes."]}}